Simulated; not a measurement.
{"formula": "ErCd2", "space_group": "P6/mmm", "property": "optical response and colour of a metal", "method": {"name": "r²SCAN", "program": "our DFT code", "known_error": "In our tests on 21 metals, its reflectance near 633 nm missed the measured one by 4 percentage points in the median, but by 19 to 28 in copper, TiN and AuAl₂, and in an earlier test by 38 in VN."}, "notes": ["The spectrum is that of independent particles, without local fields or spin–orbit coupling. The free electrons' damping isn't calculated, but taken as 0.1 eV. The transitions between bands are smeared by 0.1 eV, and their lifetimes, which would smooth peaks and dips, are left out.", "A reflectance is a flat surface's at normal incidence, and the colour is that of its mirror reflection in daylight. They and ε are means over polarisations. The film is free-standing and has that mean ε, and the sunlight is AM1.5G. The sphere is far smaller than the wavelength, and a value for a range is a mean over photon energy. The dip is the lowest clear local minimum from 390 to 750 nm, and its place is only rough.", "The 4f electrons of Er are held in the core, so every transition from or to them is missing.", "The lowest plasmon is taken as the first energy at which ε₁ rises through zero with an ε₂ under 2, or under 5 if that zero is sharp. The strongest peak of energy loss can lie far higher.", "The remaining notes are on the crystal's structure and ground state.", "Er is calculated as trivalent, with its 4f electrons held in the core, so their moment and levels are left out. Its PAW file is pslibrary's, regenerated with an added f projector that was set by agreement with VASP."], "values": {"unscreened_plasma_energy_of_free_electrons_eV": 5.67, "least_unscreened_plasma_energy_over_polarisations_eV": 4.98, "polarisation_of_plasmon_and_onset": "along c", "lowest_plasmon_eV": 7.59, "interband_onset_eV": null, "reflectance_percent": {"450 nm": 43, "550 nm": 48, "633 nm": 59, "650 nm": 60}, "permittivity_at_633_nm": {"ε1": -7.9, "ε2": 12}, "dip_in_reflectance": {"wavelength_nm": 490, "reflectance_percent": 41}, "interband_ε2": {"0.5 eV": 18, "0.75 eV": 15, "1 eV": 18, "1.25 eV": 20, "1.5 eV": 20, "2 eV": 11, "3 eV": 12, "5 eV": 6.3}, "plasmonic_quality_−ε1/ε2_at_633_nm": 0.64, "colour_CIELAB": {"L*": 76, "a*": 8, "b*": 8, "C*": 11}, "sunlight_absorbed_by_an_opaque_piece_percent": 40, "daylight_through_a_10_nm_film_percent": 43, "width_of_hyperbolic_range_eV": 0.0, "absorption_of_a_small_sphere_in_water_um2_per_um3": {"400 to 700 nm": 22, "700 to 1350 nm": 6.4}, "mean_interband_ε2_from_800_to_2500_nm": 18}, "structure": {"cell": {"a": 4.88, "c": 3.426}, "sites": [["Er", "1a", 0, 0, 0], ["Cd", "2d", "1/3", "2/3", 0.5]], "relaxed_in": "r²SCAN", "starting_structure": "a calculated one from the Materials Project"}, "ground_state": {"method": "r²SCAN", "program": "our DFT code", "energy_above_hull_meV_per_atom": 0, "magnetic_order_without_4f_moments": "none"}, "notes_on_the_results": {"notes": ["The free electrons' plasma energy is 5.67 eV (5.0 across c and 6.8 along c). The plasmon is given for light polarised along c, where the crystal conducts best. With the transitions between bands, the lowest plasmon lies at 7.59 eV, where that polarisation's ε₁ rises through zero and ε₂, with the free electrons' part, is 1.8. By axis, the lowest plasmons are: none under 8 eV (a zero at 2.26 eV is too damped) across c and 7.59 eV along c.", "Up to 8 eV, the mean ε₂ of the transitions between bands has local peaks of 20 at 1.4 eV and 12 at 3.2 eV. For light polarised along c, the ε₂ of the transitions between bands is already over 1 at 0.3 eV, the lowest energy that is looked at, so no onset is given. A clear window, in which it stays under 1 just above the plasmon, is looked for only where the plasmon lies under 5 eV.", "At 633 nm, by axis, ε is −4.1 + 10i across c and −15 + 17i along c. Depending on the polarisation, it reflects 53% across c and 72% along c, a contrast of 20 points by the unrounded values.", "The absorption of a small sphere of it in water has no strong, clear peak between 0.5 and 5 eV, but rises to 77 μm² per μm³ by 5 eV. The sphere's plasmon needs ε₁ near −3.5 and a small ε₂.", "From 2.26 eV to 3.40 eV, ε₁ is negative for one polarisation and positive for another, and that is the widest of several such stretches. But to count as hyperbolic it has to be larger in size than ε₂ in both, and no such range is 0.05 eV wide. Within that stretch it comes nearest at 2.64 eV, where ε is 5.4 + 9.5i across c and −4.9 + 7.3i along c."]}, "run_times": {"this_property": ["Our DFT code, r²SCAN single point with independent-particle optics (3 atoms, 1,053 k-points, 26 empty bands): 5.8 min on 4 vCPUs (AMD EPYC)."]}}